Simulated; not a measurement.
{"formula": "Na4SiO4", "space_group": "P-1", "property": "infrared spectrum", "method": {"name": "r²SCAN, from the harmonic vibrations at Γ and the Born charges", "program": "dft", "known_error": "In our tests of r²SCAN on 200 measured infrared and Raman lines of 41 crystals, half of the frequencies were within 1.6% and nine in ten within 7%, soft ones worst, but no intensity was compared with a measurement."}, "notes": ["By symmetry, the optical modes are 27Ag, seen in Raman spectra alone; and 24Au, seen in infrared spectra alone.", "Only a few kinds of bond are examined in naming a mode's motion, so it may also stretch others.", "The lines are at their harmonic, transverse frequencies. Stability away from Γ wasn't calculated. Intensities are areas, averaged over directions and for a mole of the formula as it's written. A relative one has the largest as 100, and is null where symmetry forbids the line. Only the main shares of the kinetic energy are given.", "The remaining notes are on the crystal's structure and ground state.", "The gap in r²SCAN is typically 20 to 30% too narrow, by our tests."], "caution": "Some of these results are doubtful; see the notes after them.", "values": {"infrared_active_lines": 24, "strongest_line_cm-1": 903, "its_intensity_km_per_mol": 648, "total_intensity_km_per_mol": 3343, "highest_polar_longitudinal_frequency_cm-1": 976, "lines": [{"frequency_cm-1": 85, "symmetry": "Ag", "relative_intensity": null, "raman_active": true, "kinetic_energy": "Na 73%, O 27%"}, {"frequency_cm-1": 119, "symmetry": "Ag", "relative_intensity": null, "raman_active": true, "kinetic_energy": "Na 78%, O 20%"}, {"frequency_cm-1": 124, "symmetry": "Au", "relative_intensity": 10, "raman_active": false, "kinetic_energy": "Na 70%, O 28%"}, {"frequency_cm-1": 137, "symmetry": "Au", "relative_intensity": 1, "raman_active": false, "kinetic_energy": "Na 66%, O 34%"}, {"frequency_cm-1": 148, "symmetry": "Ag", "relative_intensity": null, "raman_active": true, "kinetic_energy": "Na 53%, O 32%"}, {"frequency_cm-1": 150, "symmetry": "Au", "relative_intensity": 2, "raman_active": false, "kinetic_energy": "Na 68%, O 31%"}, {"frequency_cm-1": 151, "symmetry": "Ag", "relative_intensity": null, "raman_active": true, "kinetic_energy": "Na 57%, O 28%"}, {"frequency_cm-1": 163, "symmetry": "Ag", "relative_intensity": null, "raman_active": true, "kinetic_energy": "Na 45%, O 43%"}, {"frequency_cm-1": 164, "symmetry": "Au", "relative_intensity": 8, "raman_active": false, "kinetic_energy": "Na 78%, O 20%"}, {"frequency_cm-1": 174, "symmetry": "Ag", "relative_intensity": null, "raman_active": true, "kinetic_energy": "Na 90%"}, {"frequency_cm-1": 185, "symmetry": "Ag", "relative_intensity": null, "raman_active": true, "kinetic_energy": "Na 67%, O 23%"}, {"frequency_cm-1": 190, "symmetry": "Au", "relative_intensity": 2, "raman_active": false, "kinetic_energy": "Na 87%"}, {"frequency_cm-1": 192, "symmetry": "Ag", "relative_intensity": null, "raman_active": true, "kinetic_energy": "Na 64%, O 30%"}, {"frequency_cm-1": 203, "symmetry": "Au", "relative_intensity": 13, "raman_active": false, "kinetic_energy": "Na 56%, O 41%"}, {"frequency_cm-1": 210, "symmetry": "Au", "relative_intensity": 8, "raman_active": false, "kinetic_energy": "Na 79%, O 16%"}, {"frequency_cm-1": 214, "symmetry": "Ag", "relative_intensity": null, "raman_active": true, "kinetic_energy": "Na 90%"}, {"frequency_cm-1": 222, "symmetry": "Ag", "relative_intensity": null, "raman_active": true, "kinetic_energy": "Na 85%"}, {"frequency_cm-1": 230, "symmetry": "Au", "relative_intensity": 15, "raman_active": false, "kinetic_energy": "Na 69%, O 27%"}, {"frequency_cm-1": 232, "symmetry": "Au", "relative_intensity": 6, "raman_active": false, "kinetic_energy": "Na 79%, O 19%"}, {"frequency_cm-1": 236, "symmetry": "Ag", "relative_intensity": null, "raman_active": true, "kinetic_energy": "Na 62%, O 27%"}, {"frequency_cm-1": 239, "symmetry": "Ag", "relative_intensity": null, "raman_active": true, "kinetic_energy": "O 51%, Na 43%"}, {"frequency_cm-1": 246, "symmetry": "Au", "relative_intensity": 12, "raman_active": false, "kinetic_energy": "Na 70%, O 28%"}, {"frequency_cm-1": 256, "symmetry": "Ag", "relative_intensity": null, "raman_active": true, "kinetic_energy": "Na 60%, O 38%"}, {"frequency_cm-1": 260, "symmetry": "Au", "relative_intensity": 14, "raman_active": false, "kinetic_energy": "Na 64%, O 32%"}, {"frequency_cm-1": 275, "symmetry": "Ag", "relative_intensity": null, "raman_active": true, "kinetic_energy": "Na 58%, O 40%"}, {"frequency_cm-1": 278, "symmetry": "Au", "relative_intensity": 4, "raman_active": false, "kinetic_energy": "Na 69%, O 30%"}, {"frequency_cm-1": 278, "symmetry": "Ag", "relative_intensity": null, "raman_active": true, "kinetic_energy": "O 49%, Na 45%"}, {"frequency_cm-1": 285, "symmetry": "Au", "relative_intensity": 11, "raman_active": false, "kinetic_energy": "Na 51%, O 46%"}, {"frequency_cm-1": 292, "symmetry": "Au", "relative_intensity": 34, "raman_active": false, "kinetic_energy": "Na 57%, O 35%"}, {"frequency_cm-1": 294, "symmetry": "Ag", "relative_intensity": null, "raman_active": true, "kinetic_energy": "Na 75%, O 24%"}, {"frequency_cm-1": 297, "symmetry": "Ag", "relative_intensity": null, "raman_active": true, "kinetic_energy": "Na 74%, O 21%"}, {"frequency_cm-1": 306, "symmetry": "Au", "relative_intensity": 27, "raman_active": false, "kinetic_energy": "Na 69%, O 26%"}, {"frequency_cm-1": 318, "symmetry": "Ag", "relative_intensity": null, "raman_active": true, "kinetic_energy": "Na 68%, O 28%"}, {"frequency_cm-1": 397, "symmetry": "Ag", "relative_intensity": null, "raman_active": true, "kinetic_energy": "O 94%", "motion": "bends SiO₄ groups"}, {"frequency_cm-1": 403, "symmetry": "Au", "relative_intensity": 0, "raman_active": false, "kinetic_energy": "O 94%", "motion": "bends SiO₄ groups"}, {"frequency_cm-1": 413, "symmetry": "Ag", "relative_intensity": null, "raman_active": true, "kinetic_energy": "O 98%", "motion": "bends SiO₄ groups"}, {"frequency_cm-1": 424, "symmetry": "Au", "relative_intensity": 0, "raman_active": false, "kinetic_energy": "O 92%", "motion": "bends SiO₄ groups"}, {"frequency_cm-1": 493, "symmetry": "Au", "relative_intensity": 14, "raman_active": false, "kinetic_energy": "O 74%, Si 25%", "motion": "bends SiO₄ groups"}, {"frequency_cm-1": 504, "symmetry": "Au", "relative_intensity": 13, "raman_active": false, "kinetic_energy": "O 76%, Si 21%", "motion": "bends SiO₄ groups"}, {"frequency_cm-1": 505, "symmetry": "Ag", "relative_intensity": null, "raman_active": true, "kinetic_energy": "O 79%, Si 19%", "motion": "bends SiO₄ groups"}, {"frequency_cm-1": 509, "symmetry": "Ag", "relative_intensity": null, "raman_active": true, "kinetic_energy": "O 78%, Si 21%", "motion": "bends SiO₄ groups"}, {"frequency_cm-1": 514, "symmetry": "Au", "relative_intensity": 18, "raman_active": false, "kinetic_energy": "O 75%, Si 24%", "motion": "bends SiO₄ groups"}, {"frequency_cm-1": 532, "symmetry": "Ag", "relative_intensity": null, "raman_active": true, "kinetic_energy": "O 80%, Si 17%", "motion": "bends SiO₄ groups"}, {"frequency_cm-1": 806, "symmetry": "Ag", "relative_intensity": null, "raman_active": true, "kinetic_energy": "O 99%", "motion": "stretches Si–O symmetrically"}, {"frequency_cm-1": 807, "symmetry": "Au", "relative_intensity": 3, "raman_active": false, "kinetic_energy": "O 98%", "motion": "stretches Si–O symmetrically"}, {"frequency_cm-1": 844, "symmetry": "Au", "relative_intensity": 98, "raman_active": false, "kinetic_energy": "O 55%, Si 45%", "motion": "stretches Si–O antisymmetrically"}, {"frequency_cm-1": 851, "symmetry": "Ag", "relative_intensity": null, "raman_active": true, "kinetic_energy": "O 54%, Si 46%", "motion": "stretches Si–O antisymmetrically"}, {"frequency_cm-1": 855, "symmetry": "Au", "relative_intensity": 99, "raman_active": false, "kinetic_energy": "O 53%, Si 47%", "motion": "stretches Si–O antisymmetrically"}, {"frequency_cm-1": 878, "symmetry": "Ag", "relative_intensity": null, "raman_active": true, "kinetic_energy": "O 54%, Si 45%", "motion": "stretches Si–O antisymmetrically"}, {"frequency_cm-1": 903, "symmetry": "Au", "relative_intensity": 100, "raman_active": false, "kinetic_energy": "O 55%, Si 45%", "motion": "stretches Si–O antisymmetrically"}, {"frequency_cm-1": 940, "symmetry": "Ag", "relative_intensity": null, "raman_active": true, "kinetic_energy": "O 54%, Si 46%", "motion": "stretches Si–O antisymmetrically"}]}, "structure": {"cell": {"a": 5.554, "b": 5.561, "c": 8.387, "alpha": 71.81, "beta": 80.85, "gamma": 67.52}, "sites": [["Na", "2i", 0.2315, 0.4825, 0.0622], ["Na", "2i", 0.2362, 0.597, 0.67], ["Na", "2i", 0.2566, 0.2357, 0.4814], ["Na", "2i", 0.2665, 0.0457, 0.8901], ["Si", "2i", 0.2242, 0.843, 0.252], ["O", "2i", 0.0419, 0.15, 0.1479], ["O", "2i", 0.0414, 0.6534, 0.3061], ["O", "2i", 0.3537, 0.8466, 0.4129], ["O", "2i", 0.4638, 0.7089, 0.1255]], "relaxed_in": "r²SCAN", "starting_structure": "a calculated one from the Materials Project"}, "ground_state": {"method": "r²SCAN", "program": "dft", "energy_above_hull_meV_per_atom": 0, "magnetic_order": "none"}, "notes_on_the_results": {"notes": ["The second strongest line, at 855 cm⁻¹, is 99% as strong as the strongest, so a small error could make them change places.", "The Born charges, as means over directions and each element's atoms, are 1.01 for Na, 2.57 for Si and −1.65 for O. A line's dipole needn't follow from the mean Born charges, since their principal values run from −2.25 to −1.30 for O."]}, "run_times": {"this_property": ["r²SCAN DFPT Γ-point phonons, permittivity and Born charges with their ground state (18 atoms, 48 k-points, further k-points of its own for the field's response): 5 s on one H100 GPU."]}}